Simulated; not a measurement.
{"formula": "La3SnC", "space_group": "Pm-3m", "property": "relaxed structure and formation energy", "method": {"name": "r²SCAN", "program": "dft", "known_error": "On alloys and other crystals with few anions or none in our tests, it missed measured formation enthalpies by 0.05 eV per atom and volumes by 1.5% on average. Its competing phases and elements may have used one too. Put on one zero, their energies agreed within 0.13 meV per atom in nine of ten, but about one magnetic run in fifty ended in another state."}, "notes": ["A learned potential took the relaxation's first steps, and DFT finished it. No distortion of lower symmetry was looked for, except any that an order of spins or orbitals brings, so the crystal may be unstable against one.", "The values with spin–orbit coupling rest on a further run, with no atom moved. All the others leave it out.", "The hull is built from a list of measured and predicted phases of these elements, in the same method. Most of those were relaxed by a learned potential and then loosely by DFT, which in a few left the potential's cell as it was.", "The states at the Fermi level are averaged over about 0.1 eV.", "Our list of phases has no other structure of this formula, so none was compared.", "The relaxed crystal is itself among the listed phases, one from the Materials Project.", "r²SCAN puts grey tin, the reference for Sn, about 0.1 eV per atom too far below white tin, the metal (against the real difference in Mehl et al., arXiv:2010.07168). So a metal's formation energy can be about 0.1 eV too high for each Sn atom, as our fit to measured intermetallics also finds, with a wide scatter. That changes its energy above the hull only where elemental Sn is a competing phase."], "values": {"formation_energy_eV_per_atom": -0.616, "energy_above_hull_meV_per_atom": 0, "cohesive_energy_eV_per_atom": 5.15, "band_gap_eV": 0.0, "states_at_fermi_level_per_eV_per_atom": 0.48, "unenhanced_sommerfeld_coefficient_mJ_per_K2_per_mol_of_atoms": 1.14, "density_g_per_cm3": 6.38, "volume_Å3_per_atom": 28.49, "magnetic_order": "none", "formation_energy_with_spin_orbit_eV_per_atom": -0.618, "band_gap_with_spin_orbit_eV": 0.0, "states_at_fermi_level_with_spin_orbit_per_eV_per_atom": 0.48, "dimensions_of_bonding": 3, "is_polar": false, "nearest_neighbours_Å": {"La–C": 2.61, "La–Sn": 3.69}, "neighbours": {"La": "2 C at 2.61 Å (180° apart), 8 La at 3.69 Å and 4 Sn at 3.69 Å", "Sn": "12 La at 3.69 Å [cuboctahedron]", "C": "6 La at 2.61 Å [CLa₆ octahedron]"}, "lowest_mixture_of_other_formulas": [{"formula": "La9Sn3C2", "space_group": "P-3m1", "share_of_atoms": 0.676, "formation_energy_eV_per_atom": -0.604, "structure_is_from": "Alexandria"}, {"formula": "La5Sn2C2", "space_group": "Pbam", "share_of_atoms": 0.248, "formation_energy_eV_per_atom": -0.638, "structure_is_by_analogy": true}, {"formula": "La4C7", "space_group": "P2_1/c", "share_of_atoms": 0.076, "formation_energy_eV_per_atom": -0.325, "structure_is_by_analogy": true}], "energy_above_that_mixture_meV_per_atom": -25}, "structure": {"cell": {"a": 5.223}, "sites": [["La", "3c", 0, 0.5, 0.5], ["Sn", "1a", 0, 0, 0], ["C", "1b", 0.5, 0.5, 0.5]], "relaxed_in": "r²SCAN", "before_relaxation": {"source": "a calculated one from the Materials Project", "space_group": "Pm-3m", "cell": {"a": 5.22}, "sites": [["La", "3c", 0, 0.5, 0.5], ["Sn", "1a", 0, 0, 0], ["C", "1b", 0.5, 0.5, 0.5]]}}, "notes_on_the_results": {"notes": ["The formation energy is relative to double hcp La, grey Sn and graphite.", "No lower state came from starting with parallel spins."]}, "run_times": {"relaxation_and_ground_state": ["The learned potential PET-MAD, first guess at the structure, which DFT may not use (5 atoms): 11 s on 4 vCPUs (Intel Xeon).", "r²SCAN single point, 5 runs (5 atoms): from 7 s (5×5×5 k-mesh, spin-polarised) to 11 s (256 k-points, spin-polarised, light settings) on 4 vCPUs (AMD EPYC), summing to 46 s.", "r²SCAN relaxation (5 atoms, 7×7×7 k-mesh, 4 steps): 12 s on 4 vCPUs (AMD EPYC).", "r²SCAN single point with band energies (5 atoms, 500 k-points, bands at 78 k-points): 13 s on 4 vCPUs (AMD EPYC).", "r²SCAN single point with density of states (5 atoms, 128 k-points, 1,024-point k-mesh for the density of states): 12 s on 4 vCPUs (AMD EPYC).", "r²SCAN+SOC single point with density of states (5 atoms, 128 k-points, 1,024-point k-mesh for the density of states): 9 s on 16 vCPUs (AMD EPYC).", "Together these used 8.7 vCPU-minutes."]}}